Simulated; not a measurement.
{"step": "H in the S vacancy + H on a nearby anion → the vacancy + H₂, in a cell of charge +2", "site": "a vacancy of S", "place": "1.5 Å into the monolayer WS₂ from interface 1, monolayer WS₂ under amorphous HfO₂", "stack": "amorphous HfO₂ on monolayer WS₂", "series": ["the reactions of one S vacancy (at S7, a vacancy of S) in a stack of amorphous HfO₂ on monolayer WS₂, by the reagent", "H in the S vacancy + H on a nearby anion → the vacancy + H₂, in a cell of charge +2, at the vacancy that S7 leaves in a stack of amorphous HfO₂ on monolayer MoS₂, and in stacks of the same bonding, by the sheet's metal"], "model": "The clean cell has 198 atoms and is 12.7 × 11.0 Å in the plane. It repeats 6 Å of monolayer WS₂ and 13 Å of amorphous HfO₂, with no vacuum. The periodic stack alternates unstrained monolayer WS₂ with amorphous HfO₂, whose outermost O atoms are 11 Å apart, across van der Waals gaps. One S atom has a weak bond of 2.9 Å to an exposed Hf. The oxide's faces have 2.9 hydroxyl groups per nm². The oxide was melted and quenched alone, between flat walls, on the learned potential NEP89, and then annealed on the learned potential PET-MAD, while a restraint kept the film from polarising along the normal. This one was chosen from 8 that r²SCAN+rVV10 relaxed, by their energies, gaps, built-in fields and odd coordinations. It was made with Mo, of which W then replaced all. r²SCAN+rVV10 aged it by keeping whichever of 294 local disturbances lowered it without ordering the glass further, and relaxed its atoms and its period. It is one model of many possible local structures.", "method": "Plane-wave PAW DFT in our DFT code, with waves that fade out about a cutoff of 510 eV and end at 561, the one k-point (¼, ¼, ¼) and 0.01 eV of Gaussian smearing. A model of springs sketched routes for this step, with its possible partners and the sides from which they meet. A learned potential followed those, and proposed 3 routes. The meta-GGA r²SCAN took a single point at each one's top, and relaxed the ends of each, with all atoms free in a fixed lattice. It ran a climbing-image nudged elastic band of five inner images on 3 of them, and the one with about the lowest top is given, with a preference for the named bonds and for low ends. The values in the screened hybrid HSE06 and the double range-separated hybrid HISS are single points on r²SCAN's structures. In this stack r²SCAN has rVV10 and HSE06 has D3(BJ), and the others have no dispersion. A charge's periodic images are removed by this study's own solution of Komsa and Pasquarello's model for layered dielectrics. A band edge is the bulk's in the same functional, lined up by the potential in its layer. In the model that corrects for periodic images, the sheet has its bulk crystal's permittivities over one layer's spacing, and a further 0.6 Å of vacuum, with smoothed edges, parts it from the insulator on each side. That width was fitted to the far atoms' potentials in 58 charged states of such stacks with glasses, and in five with h-BN. Every functional's start, top and end were solved with a search for lower electronic states. This is one step at one site of one model, and another mechanism can be lower. The energies have no vibrations, tunnelling or temperature.", "known_errors": "Against 10 measured activation energies of H₂'s reaction with dangling bonds and of the H's loss, with zero-point terms, HSE06 was 0.35 eV off on average (16% of their size). That missed our marks, but beat predicting no change between like cases. The others' mean misses were: HISS 0.36 eV (17%), r²SCAN 0.39 eV (18%). At the Si and Ge of a channel, its barriers counted from H₂ in the gas were on average 0.33 eV too low (21%), and its energies to free an H atom 0.48 eV too high (18%). Some of the measured barriers count from H₂ dissolved in the oxide, which could move that first error by 0.1 eV (6%) either way. Those are all in Si, SiGe, SiC or SiO₂, and no other material's, passivant's or step's energy was checked. In 162 cases drawn at random, a wider search from another seed found a top over 0.1 eV lower in r²SCAN for 11, by up to 1.05 eV (65% of its barrier). In 124 cases, VASP's r²SCAN barrier on the same structures differed by 0.01 eV on average (0.9%).", "notes": ["In r²SCAN the path from the end has to climb at least 3.28 eV out of a well past the top, which is more than its barrier. So no rate is given that way.", "In r²SCAN the path passes a well of at least 3.28 eV, so it is more than one step, and only one of its tops was climbed.", "The hybrids' values are single points on r²SCAN's path.", "In r²SCAN another route's end, with the products placed otherwise, lies 0.23 eV under this one's, so the barrier from there is that much higher.", "In HSE06, HISS and r²SCAN the top has a hole in the stack's own bands, or on atoms further from the site. Its energy then may depend on this thin cell, so no barrier or reaction energy uses it.", "In HSE06 and r²SCAN the end has two holes in the stack's own bands, or on atoms further from the site. Its energy then may depend on this thin cell, so no barrier or reaction energy uses it.", "In HISS the end has a hole in the stack's own bands, or on atoms further from the site. Its energy then may depend on this thin cell, so no barrier or reaction energy uses it."], "conventions": "The reaction energy is the end's less the start's. Each is this route's own local minimum, with the reactants or the products side by side, and their lowest form can lie well under it. Atoms keep their numbers in the clean stack, but for added ones and the site's own H, which follow those, and z runs across the layers. Each near atom is given in one periodic image, so a bond may cross the cell's edge. An IAO charge is an atom's charge in our DFT code's intrinsic atomic orbitals. This thin cell's gap is wider than the bulk's, so it can hold a carrier on atoms that it would leave in a thick layer.", "bonds_in_r²SCAN": {"broken": ["W6–H199", "W17–H199", "W20–H199", "O160–H200"], "formed": ["H199–H200"]}, "paths": {"r²SCAN": {"distance_along_it_angstrom": [0.0, 1.89, 3.99, 5.95, 8.59, 10.48, 12.3], "uncorrected_energy_eV": [0.0, 3.04, 3.29, 0.03, 0.01, 3.57, 3.5], "lengths_angstrom": {"W6–H199": [2.05, 1.95, 1.88, 2.05, 2.06, 2.9, 3.16], "W17–H199": [2.04, 2.13, 2.52, 2.04, 2.04, 3.01, 3.01], "W20–H199": [2.06, 2.08, 2.43, 2.06, 2.05, 2.83, 3.04], "S27–H200": [3.69, 2.29, 2.4, 3.42, 4.12, 3.45, 3.71], "O160–H200": [0.97, 2.41, 2.35, 0.97, 0.96, 1.87, 2.65], "H199–H200": [3.27, 2.02, 0.96, 2.95, 3.0, 0.78, 0.75]}}}, "hydrogen's_vibrations_in_r²SCAN": {"moving_atoms_with_all_others_held": ["H199", "H200"], "harmonic_modes_per_cm": {"start": [471, 727, 820, 841, 1091, 3481], "top": ["56i", 284, 490, 666, 771, 3511], "end": [192, 286, 395, 540, 566, 4110]}, "zero_point_energy_to_add_eV": {"barrier": {"H": -0.106, "D": -0.075}, "reverse_barrier": {"H": -0.023, "D": -0.016}, "reaction_energy": {"H": -0.083, "D": -0.059}}}, "electrons_in_HSE06": {"gap of monolayer WS₂, eV": 2.07, "start": {"iao_charges": {"H199": -0.23, "H200": 0.34, "W20": 0.49, "W6": 0.48, "W17": 0.48, "S27": -0.19}, "localised orbitals over the valence edge of monolayer WS₂": [{"eV": 0.91, "spin": "both", "filling": 0.0, "largest_shares": {"W6": 0.17, "W20": 0.16, "W17": 0.13, "H199": 0.1}}]}, "top": {"iao_charges": {"H199": -0.11, "H200": 0.1, "W20": 0.46, "W6": 0.46, "W17": 0.45, "S27": -0.16}, "hirshfeld_spins": {"W17": 0.15, "W20": 0.09, "W6": 0.09, "H200": 0.04}}, "end": {"iao_charges": {"H199": -0.09, "H200": 0.04, "W20": 0.45, "W6": 0.44, "W17": 0.45, "S27": -0.16}}}, "ends_in_r²SCAN": {"start": [{"atom": "H199", "bonds_angstrom": {"W17": 2.04, "W6": 2.045, "W20": 2.056}, "bond_angles_degrees": [98.1, 98.2, 98.4]}, {"atom": "H200", "bonds_angstrom": {"O160": 0.97}}, {"atom": "W20", "bonds_angstrom": {"H199": 2.056, "S11": 2.389, "S22": 2.391, "S8": 2.399, "S21": 2.401, "S10": 2.405}}, {"atom": "W6", "bonds_angstrom": {"H199": 2.045, "S28": 2.388, "S8": 2.394, "S3": 2.394, "S2": 2.396, "S27": 2.407}}, {"atom": "W17", "bonds_angstrom": {"H199": 2.04, "S40": 2.381, "S19": 2.397, "S18": 2.404, "S8": 2.404, "S39": 2.412}}, {"atom": "S27", "bonds_angstrom": {"W38": 2.39, "W6": 2.407, "W26": 2.427}, "bond_angles_degrees": [81.5, 81.9, 82.6]}], "end": [{"atom": "H199", "bonds_angstrom": {"H200": 0.755}}, {"atom": "H200", "bonds_angstrom": {"H199": 0.755}}, {"atom": "W20", "bonds_angstrom": {"S11": 2.379, "S8": 2.385, "S22": 2.399, "S21": 2.4, "S10": 2.401}}, {"atom": "W6", "bonds_angstrom": {"S8": 2.385, "S2": 2.389, "S3": 2.392, "S28": 2.397, "S27": 2.406}}, {"atom": "W17", "bonds_angstrom": {"S40": 2.381, "S8": 2.387, "S18": 2.398, "S19": 2.401, "S39": 2.408}}, {"atom": "S27", "bonds_angstrom": {"W38": 2.38, "W6": 2.406, "W26": 2.427}, "bond_angles_degrees": [81.8, 82.3, 83.7]}]}, "near_atoms_in_r²SCAN_angstrom": {"start": {"H200": [-1.73, 0.16, 0.38], "H199": [0.49, -0.33, -1.97], "O160": [-1.37, 0.33, 1.27], "O124": [1.26, -0.69, 2.34], "Hf69": [-0.77, -1.28, 2.48], "S10": [-1.05, 2.37, -1.36], "S2": [-2.63, -0.35, -1.41], "O183": [1.43, 2.09, 1.84], "W20": [0.5, 1.47, -2.97], "W6": [-1.05, -1.23, -2.98], "S27": [-1.06, -3.02, -1.37], "S21": [2.05, 2.38, -1.38], "O178": [0.41, -2.96, 1.93], "W17": [2.04, -1.22, -2.96], "Hf75": [-2.92, 1.14, 2.58], "S18": [3.59, -0.32, -1.35], "S39": [2.05, -3.02, -1.35], "Hf53": [2.7, 0.82, 2.74], "O139": [-2.31, 2.96, 1.7], "W9": [-2.65, 1.49, -2.93], "S8": [0.5, -0.32, -4.57], "O128": [-4.45, 0.76, 1.41], "W38": [0.5, -3.95, -2.92], "W32": [3.63, 1.48, -2.93], "S11": [-1.07, 2.43, -4.49], "S3": [-2.67, -0.35, -4.5], "S24": [0.5, 5.19, -1.35], "S15": [-4.24, -3.1, -1.37], "S28": [-1.09, -3.05, -4.51], "S22": [2.06, 2.42, -4.51], "W26": [-2.66, -3.98, -2.92], "S40": [2.09, -3.05, -4.48], "S19": [3.65, -0.35, -4.5]}, "top, those over 0.1 Å from the start": {"H200": [0.0, 0.0, 0.0], "H199": [0.46, -0.2, -0.6], "Hf75": [-2.83, 1.07, 2.4]}, "end, those over 0.1 Å from the start": {"H200": [0.96, -0.3, 0.33], "H199": [0.87, -0.35, -0.42], "O160": [-1.46, 0.25, 1.25], "Hf69": [-0.85, -1.26, 2.4], "S10": [-0.84, 2.25, -1.32], "S2": [-2.4, -0.43, -1.34], "W20": [0.69, 1.35, -2.94], "W6": [-0.83, -1.29, -2.92], "S27": [-0.85, -3.09, -1.33], "S21": [2.25, 2.27, -1.36], "W17": [2.21, -1.29, -2.95], "Hf75": [-2.9, 1.09, 2.39], "S18": [3.78, -0.4, -1.37], "S39": [2.25, -3.08, -1.33], "W9": [-2.45, 1.39, -2.87], "S8": [0.68, -0.41, -4.55], "O128": [-4.54, 0.79, 1.35], "W38": [0.69, -4.04, -2.87], "W32": [3.83, 1.41, -2.93], "S11": [-0.88, 2.34, -4.43], "S3": [-2.46, -0.44, -4.46], "S24": [0.71, 5.09, -1.3], "S15": [-4.05, -3.17, -1.33], "S28": [-0.89, -3.14, -4.45], "S22": [2.24, 2.34, -4.48], "W26": [-2.45, -4.07, -2.86], "S40": [2.28, -3.14, -4.45], "S19": [3.84, -0.43, -4.49]}}, "other_routes_in_r²SCAN": ["Its top lies 0.02 eV over the given one's.", "Its top lies 0.18 eV over the given one's."], "run_times": ["r²SCAN relaxation in our DFT code (198 atoms): 143 s on 16 vCPUs (AMD EPYC).", "r²SCAN single point with a search for lower states in our DFT code, 4 runs (198 to 199 atoms): 217 to 2,444 s each on 16 vCPUs (AMD EPYC, Intel Xeon).", "sketches of the reaction's routes from a model of springs: 3 s on 2 vCPUs (Intel Xeon).", "searches for saddles and their ends with a learned potential, and not DFT (199 atoms): 53 s on one shared H100.", "r²SCAN single point in our DFT code, 3 runs (199 atoms): 93 to 124 s each on 16 vCPUs (Intel Xeon 6975P-C).", "r²SCAN relaxation of a reaction's end in our DFT code, 6 runs (199 atoms): 233 to 987 s each on 16 vCPUs (AMD EPYC, AMD EPYC 9755, Intel Xeon, Intel Xeon 6975P-C).", "r²SCAN elastic band in our DFT code, 3 runs (199 atoms): 1,783 to 2,774 s each on 16 vCPUs (AMD EPYC, AMD EPYC 9755, Intel Xeon).", "HSE06 single point with a search for lower states in our DFT code, 2 runs (198 to 199 atoms): 3,095 to 5,477 s each on 32 vCPUs (AMD EPYC 9755).", "HSE06 single point with a search for lower states in our DFT code, 2 runs (199 atoms): 55 to 84 s each on one H100.", "HISS single point with a search for lower states in our DFT code, 4 runs (198 to 199 atoms): 73 to 261 s each on one H100.", "r²SCAN displacements of hydrogen in our DFT code, 3 runs (199 atoms): 527 to 1,120 s each on 16 vCPUs (AMD EPYC 9755, Intel Xeon)."]}